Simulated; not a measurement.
{"formula": "Rb3LiHg2F9", "space_group": "P-3m1", "property": "magnetic ordering temperature, exchange couplings and magnons", "method": {"name": "r²SCAN linear response, with a classical Monte Carlo", "program": "The DFT code and UppASD 6.0.2"}, "notes": ["These values belong to the calculated collinear order, which may well not be the real one, and another order would have others.", "The spins are turned slightly, with all the electrons free to relax, and the energy is mapped on E = −Σ J e·e over pairs of unit vectors, so a positive J favours parallel spins.", "The Curie–Weiss temperature is much rougher than an ordering temperature, and can have the wrong sign where couplings compete.", "A coupling's neighbours are the number of such pairs that an atom of its first site has, on average.", "An element's sites are numbered as they come in the structure.", "The values leave out spin–orbit coupling.", "The remaining notes are on the crystal's structure and ground state.", "Without a U, r²SCAN can turn an insulating oxide or halide with moments into a metal.", "r²SCAN can give a metal moments that are too large, or that the real one lacks, and can choose the wrong order."], "caution": "Some of these results are doubtful; see the notes after them.", "structure": {"cell": {"a": 6.099, "c": 7.522}, "sites": [["Rb", "1a", 0, 0, 0], ["Rb", "2d", "1/3", "2/3", 0.3452], ["Li", "1b", 0, 0, 0.5], ["Hg", "2d", "1/3", "2/3", 0.8156], ["F", "3e", 0.5, 0, 0], ["F", "6i", 0.1582, 0.8418, 0.6605]], "relaxed_in": "r²SCAN", "starting_structure": "a calculated one from the Alexandria database"}, "values": {"curie_temperature_K": 95, "mean_field_temperature_K": 289, "curie_weiss_temperature_K": 264, "model_keeps_the_order": true, "magnon_bandwidth_meV": 1180, "mean_spins_with_what_they_induce_μB": {"Hg": 0.34, "F1": 0.11}, "chief_couplings": [{"pair": "Hg–F1", "distance_Å": 2.24, "neighbours": 3, "J_meV": 21.1}, {"pair": "Hg–F1", "distance_Å": 4.86, "neighbours": 6, "J_meV": 0.35}, {"pair": "F1–F1", "distance_Å": 3.05, "neighbours": 4, "J_meV": 0.01}, {"pair": "Hg–Hg", "distance_Å": 4.48, "neighbours": 3, "J_meV": 11.8}, {"pair": "Hg–Hg", "distance_Å": 5.91, "neighbours": 3, "J_meV": 0.26}]}, "ground_state": {"method": "r²SCAN", "program": "dft", "energy_above_hull_meV_per_atom": 0, "magnetic_order": "ferromagnetic", "kind_of_order_is_decided_in_this_method": false}, "notes_on_the_results": {"notes": ["No d or f shell in it has a moment of over 0.25 μB, so the model takes the atoms with the largest moments for its spins. Such moments needn't act as rigid spins, so its temperatures may be far off.", "An oxide or a halide without a gap is often a false metal, whose couplings can be far from the real crystal's.", "In this calculation it is a metal.", "All of one atom's couplings add up to: Hg +102, F1 +43.3 meV. The model fades them out between 12 and 24 Å, and each sum is of the faded ones, though the chief couplings are given whole.", "In the model this order is stable against every small turn, so no spiral, canting or other order lies lower.", "In one direction its order has next to no stiffness, since its layers or chains are hardly coupled or since couplings cancel, and a lone layer or chain of such spins never quite orders. So the Monte Carlo's figure is only an estimate: the temperature at which the order spreads across the finite sample that was simulated, or across one of its layers. Whether and where the real crystal orders would depend on its anisotropy and on quantum fluctuations, which are left out.", "The magnons are from linear spin-wave theory without anisotropy, and the stiffness D of ħω = Dq² is 89 meV Å², the geometric mean of three principal values that run from 1.2 to 770. That is an exchange stiffness A of 0.15 pJ/m. But the long waves depend too much on distant couplings for that to be given as a value. The higher magnons would be broadened by the electrons' spin flips. The model holds these small moments at a fixed size, so its magnons may be far off.", "The response is on a k-mesh of 448 points, with a smearing of 0.1 eV.", "Moments this small change their size as they turn, which the model leaves out, so the temperatures may be wrong by a factor of two or more.", "A metal's distant couplings converge slowly. In our test on 142 metals of up to 16 atoms, by the force theorem, a k-mesh 1.5 times as fine, with the couplings faded out by 36 Å, changed the mean-field temperature by a median 1%. It changed those stiffnesses and magnon speeds that we would give as values by a median 3%, and one in ten by over 14%, and it reversed the order's stability against small turns in 9 of the metals.", "The remaining notes are on the crystal's structure and ground state.", "The magnetic order is undecided, since the lowest states are too close to rank with confidence.", "The Hg ions lie on a symmetry axis and, by a rough count from the net moment, may have their d level partly filled, and no run started from a Jahn–Teller distortion that alternates from ion to ion. So r²SCAN could have missed a gap that needs such a distortion, or an order of the orbitals or charges.", "The ground state's Fermi level lies about 0.2 eV below a gap of about 2.7 eV, with 1 hole between them for every 15 atoms."]}, "run_times": {"this_property": ["r²SCAN single point (15 atoms, 100 k-points, spin-polarised, light settings): 16 s on 4 vCPUs (Intel Xeon).", "r²SCAN single point with exchange couplings (15 atoms, 448 k-points, spin-polarised): 6.9 min on 8 vCPUs (Intel Xeon).", "UppASD, classical Heisenberg Monte Carlo temperature scan with the model's ground state and spin waves (5 spins and 3,003 couplings per cell, supercells of some thousands of spins): 11 min on 2 vCPUs (AMD EPYC).", "Together these used 78 vCPU-minutes."]}}